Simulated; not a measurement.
{"formula": "Sc3Pd2Cu", "space_group": "P-3m1", "property": "plasma frequency and Fermi velocity", "method": {"name": "r²SCAN", "program": "The DFT code and BoltzTraP2 26.3.1", "known_error": "In our tests on 28 metals, its plasma frequencies missed the measured ones by 13% in the median and were mostly too high, most of all in the magnets Fe and FeSn, at 1.7 and 2.6 times the measured."}, "notes": ["BoltzTraP2 interpolated the bands from 1791 irreducible k-points. The sums over the Fermi surface are at 300 K, without spin–orbit coupling. The plasma frequency is Drude's, unscreened. All electrons are taken to have one mean free path λ, which isn't calculated. Correlations that make electrons heavier are left out."], "structure": {"cell": {"a": 4.633, "c": 11.362}, "sites": [["Sc", "2c", 0, 0, 0.2481], ["Sc", "2d", "1/3", "2/3", 0.0832], ["Sc", "2d", "1/3", "2/3", 0.5854], ["Pd", "1a", 0, 0, 0], ["Pd", "1b", 0, 0, 0.5], ["Pd", "2d", "1/3", "2/3", 0.3332], ["Cu", "2d", "1/3", "2/3", 0.8356]], "relaxed_in": "r²SCAN", "starting_structure": "a calculated one from the Alexandria database"}, "values": {"plasma_frequency_eV": 5.21, "rms_fermi_velocity_1e5_m_per_s": 5.29, "resistivity_times_mean_free_path_1e-16_ohm_m2": 10.0, "lowest_plasma_frequency_eV": 5.12, "highest_plasma_frequency_eV": 5.25, "resistivity_times_mean_free_path_along_best_axis_1e-16_ohm_m2": 9.76, "resistivity_times_mean_free_path_along_worst_axis_1e-16_ohm_m2": 10.6}, "ground_state": {"method": "r²SCAN", "program": "dft", "energy_above_hull_meV_per_atom": 2, "magnetic_order": "none"}, "notes_on_the_results": {"notes": ["The plasma frequency is 5.25 eV in the ab plane and 5.12 along c, with a root mean square of 5.21. On their own k-mesh, these sums have 0.65 states per eV and atom at the Fermi level.", "The resistivity times λ is 9.76 × 10⁻¹⁶ Ω m² in the ab plane and 10.6 along c, with a harmonic mean of 10.0."]}, "run_times": {"this_property": ["r²SCAN single point with band energies (12 atoms, 243 k-points, bands at 50 k-points): 27 s on 4 vCPUs (Intel Xeon).", "r²SCAN single point with band energies, 9 runs (12 atoms, 243 k-points): from 16 s (bands at 119 k-points) to 73 s (bands at 896 k-points) on 16 vCPUs, summing to 4.0 min.", "BoltzTraP2, band interpolation and Boltzmann transport, 5 runs (12 atoms, 7 bands): from 4 s (50 irreducible k-points) to 17 s (1,791 irreducible k-points) on 4 vCPUs (Intel Xeon), summing to 39 s.", "Together these used 68 vCPU-minutes."]}}